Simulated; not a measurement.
{"formula": "Rb2KNpF8", "space_group": "I-4m2", "property": "Bader charges", "method": {"name": "r²SCAN+U (U = 1 eV on Np), with Bader's analysis of the density", "program": "our DFT code", "known_error": "In our tests on over 100 crystals, our DFT code's and VASP's mean charges of an element differed by 0.01 e in the median, and by about 0.3 e at most, in perchlorates, where our DFT code's match a calculation with all the electrons."}, "notes": ["A Bader charge is not an oxidation state: in a salt it's usually smaller, and in an alloy it also counts how the atoms share the space.", "Our own script averages the atoms' charges, and gives any maximum of the density on a bond between two like atoms of a non-metal or metalloid to those atoms.", "The values leave out spin–orbit coupling.", "The remaining notes are on the crystal's structure and ground state.", "The ground state's moments on neptunium are the spins alone, without the orbital moments that spin–orbit coupling brings. The real moments on neptunium, and their order, may be quite different, or they may vanish.", "With spin–orbit coupling a gap in r²SCAN+U is usually too narrow, so it needn't be nearer the real one than the gap without.", "r²SCAN+U can choose the wrong magnetic order, or give one to a crystal that really has none."], "caution": "The crystal's structure or ground state is in some doubt; see the notes after the results.", "structure": {"cell": {"a": 6.122, "c": 11.81}, "sites": [["Rb", "2a", 0, 0, 0], ["Rb", "2c", 0, 0.5, 0.25], ["K", "2b", 0, 0, 0.5], ["Np", "2d", 0, 0.5, 0.75], ["F", "16j", 0.2039, 0.2914, 0.6424]], "relaxed_in": "r²SCAN+U (U = 1 eV on Np)", "starting_structure": "a calculated one from the Alexandria database"}, "values": {"mean_charges_e": {"Rb": 0.92, "K": 0.91, "Np": 3.08, "F": -0.73}, "mean_basin_volumes_Å3": {"Rb": 24.9, "K": 19.8, "Np": 14.2, "F": 15.6}}, "ground_state": {"method": "r²SCAN+U", "program": "our DFT code", "energy_above_hull_meV_per_atom": 3, "magnetic_order": "ferromagnetic", "kind_of_order_is_decided_in_this_method": false}, "notes_on_the_results": {"notes": ["The basins leave out 6% of the cell, where the density is under 0.001 electrons per bohr³.", "The remaining notes are on the crystal's structure and ground state.", "The magnetic order is undecided, since the lowest states are too close to rank with confidence."]}, "run_times": {"this_property": ["Our DFT code, r²SCAN+U single point with Bader charges (12 atoms, 200 k-points, spin-polarised): 18 s on 16 vCPUs (Intel Xeon)."]}}